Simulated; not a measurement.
{"material": "amorphous Ge₃₀Se₃₆Te₃₄", "family": "selector and phase-change alloys", "design": {"base": "Ge", "second": "Te", "second_percent": 34, "third": "Se", "third_percent": 36, "fourth": null, "fourth_percent": 0}, "nominal_atomic_percent": {"Ge": 30.0, "Se": 36.0, "Te": 34.0}, "method": "A learned potential (a NEP) cooled 6 melts of about 100 atoms (starting temperature 1200 K) at 0.7 K/ps, under 0.3 GPa, and another, PET-MAD, annealed them. r²SCAN+rVV10 then relaxed each glass's atoms and volume at 0 K. The melts were cooled under a load, which was chosen to bring six trial glasses near their measured densities. So fast a quench leaves more disorder than a real glass has, and the composition may really crystallise or unmix. VASP then calculated the cells in r²SCAN+rVV10 at one k-point, without spin. A cell counts as relaxed if no force is over 0.15 eV/Å. A learned potential proposes how the ions follow a strain or a field, and directions in which it slides are pinned. That can leave one cell's modulus a fifth too high. The moduli are Voigt's averages, an upper bound. Neighbours are counted within 0.4 Å of the sum of their covalent radii but not across four-membered rings, and their means are over the atoms. The mean bond length averages each kind of bond's median. The formation energy is from the elements' crystals and molecules, whose runs had their own cutoff and k-meshes, with no correction. The electrons' responses are plain r²SCAN's. The spectrum is of independent electrons on a finer mesh, with the empty bands raised by HSE06's shift. Tauc's line is fitted where α is 100,000 to 400,000 per cm. The index is at 1550 nm, from that spectrum alone. The index leaves out the defects' absorption, below the Tauc gap or under 0.25 eV in r²SCAN. From that cut up to the foot of the range of Tauc's fit, or to 0.2 eV above the cut if that is higher, ε₂ is capped by a curve of Tauc's form, (1 − cut/E)², which is scaled to meet the spectrum there, so that ε₂ falls to zero with no step. That shape is a choice. The index's standard error holds the cut and the cap still. A nearly gapless cell's index can be a fifth from the others'.", "check_against_measurements": {"summary": "Against measurements on chalcogenide films and glasses, this method's mean error, and its root-mean-square error in a change, were: density 3% low and 4% (32 cases, and 1 with no value); Young's modulus 14% low and 20% (32 cases); index 7% high and 11% (18 cases); dielectric constant κ 4% high and 24% (8 cases, and 2 with no value); Tauc gap 22% low and 29% (27 cases). Over amorphous materials of all sorts, they were 1% high and 2% for 50 bond lengths, and 1% high and 13% for 53 coordination numbers. Between like materials the Tauc gap did no better than predicting no change. There were too few cases to judge dielectric constant κ. No formation energy or thermal conductivity was compared. The check didn't have the cap on the spectrum, so the errors with that are untested.", "properties": {"density": {"bar": "met", "least_change_taken_as_resolved": "10%"}, "Young's modulus": {"bar": "missed, with an error in a change of 20%, against a bar of 13% and 44% for predicting no change", "least_change_taken_as_resolved": "22%"}, "refractive index": {"bar": "missed, with an error in a change of 11%, against a bar of 3.5% and 22% for predicting no change", "least_change_taken_as_resolved": "13%"}, "mean bond length": {"bar": "missed, with an error in a change of 2.7% among films, against a bar of 2% and 22% for predicting no change", "least_change_taken_as_resolved": "4%"}, "mean coordination number": {"bar": "missed, with an error in a change of 13% (15% among films), against a bar of 10% and 69% for predicting no change", "least_change_taken_as_resolved": "17%"}}, "failed": {"Tauc gap, between like materials": "an error in a change of 29%, against a bar of 9% and 24% for predicting no change"}}, "density_g_per_cm3": {"mean": 4.77, "standard_error": 0.027, "cells": 6}, "youngs_modulus_gpa": null, "refractive_index": {"mean": 3.167, "standard_error": 0.039, "cells": 4}, "static_dielectric_constant": {"mean": 15.135, "standard_error": 1.325, "cells": 3}, "tauc_gap_ev": {"mean": 0.989, "standard_error": 0.05, "cells": 4}, "mean_coordination": {"mean": 2.617, "standard_error": 0.01, "cells": 6}, "mean_bond_length_angstrom": {"mean": 2.511, "standard_error": 0.003, "cells": 6}, "formation_energy_ev_per_atom": {"mean": -0.074, "standard_error": 0.004, "cells": 6}, "reuss_lower_bound_on_youngs_modulus_gpa": null, "neighbours": {"Ge": {"Ge": {"number": 0.122, "median_distance_angstrom": 2.507}, "Se": {"number": 2.339, "median_distance_angstrom": 2.388}, "Te": {"number": 1.389, "median_distance_angstrom": 2.622}}, "Se": {"Ge": {"number": 1.949, "median_distance_angstrom": 2.388}, "Te": {"number": 0.106, "median_distance_angstrom": 2.601}}, "Te": {"Ge": {"number": 1.225, "median_distance_angstrom": 2.622}, "Se": {"number": 0.113, "median_distance_angstrom": 2.601}, "Te": {"number": 0.784, "median_distance_angstrom": 2.79}}}, "spectrum": {"note": "Near and below the gap it includes the defect states that so fast a quench leaves. There one cell's transition can dominate, and so coarse a mesh can exaggerate it. Points that those lowest transitions dominate are left out.", "photon_energy_ev": [1.0, 1.5, 2.0, 2.5, 3.0, 3.5, 4.0], "epsilon_2": [0.631, 3.039, 6.228, 8.496, 8.819, 8.097, 8.075]}, "each_cells_hse06_gap_between_levels_at_gamma_ev": null, "hse06_shift_of_the_spectrum_ev": 0.41, "each_cells_refractive_index": [3.13, 3.271, 3.174, 3.089], "notes_on_the_results": {"why_null": "Values of each_cells_hse06_gap_between_levels_at_gamma_ev, youngs_modulus_gpa and reuss_lower_bound_on_youngs_modulus_gpa that aren't known to be sound are left out.", "remarks": ["Cell 3 gave no response to a field. Its gap in r²SCAN is under 0.25 eV, which is too narrow for a finite field.", "HSE06's highest filled and lowest empty levels at Γ may be a defect's.", "HSE06's shift is how much further apart it puts the six levels on each side of the gap, on average, than r²SCAN does.", "Tauc's line is fitted to the cells' mean r²SCAN spectrum of independent electrons, raised by HSE06's shift, where α is 100,000 to 400,000 cm⁻¹.", "The cells that have a spectrum have a mean density of 4.797 g/cm³.", "The index depends on the place and the shape of its cut. With a linear ramp from 0.2 eV below the cut to 0.2 eV above it, in place of the cap, it would be 3.214."]}, "run_times": ["melt and quench on a learned NEP in LAMMPS, and an anneal on PET-MAD-S 1.6, 6 runs (100 atoms): 626 to 1,385 s each on 4 vCPUs (AMD EPYC, Intel Xeon).", "r²SCAN+rVV10 relaxation in VASP, 6 runs (100 atoms): 542 to 1,729 s each on 16 vCPUs (AMD EPYC, Intel Xeon).", "r²SCAN response to a field in VASP, 3 runs (100 atoms): 1,876 to 3,770 s each on 16 vCPUs (AMD EPYC, Intel Xeon).", "r²SCAN+rVV10 force constants in VASP, 3 runs (100 atoms): 477 to 847 s each on 16 vCPUs (AMD EPYC, Intel Xeon).", "r²SCAN+rVV10 elastic constants in VASP, 6 runs (100 atoms): 662 to 1,584 s each on 16 vCPUs (AMD EPYC, Intel Xeon).", "HSE06 levels in VASP, 4 runs (100 atoms): 168 to 260 s each on 16 vCPUs (Intel Xeon).", "r²SCAN optical spectrum in VASP, 4 runs (100 atoms): 506 to 596 s each on 16 vCPUs (AMD EPYC, Intel Xeon).", "r²SCAN response to a field in VASP, with no result: 194 s on 16 vCPUs (AMD EPYC)."]}